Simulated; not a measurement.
{"formula": "Sr2IrZn3Ga4", "space_group": "P-4m2", "property": "optical response and colour of a metal", "method": {"name": "r²SCAN", "program": "dft", "known_error": "In our tests on 21 metals, its reflectance near 633 nm missed the measured one by 4 percentage points in the median, but by 19 to 28 in copper, TiN and AuAl₂, and in an earlier test by 38 in VN."}, "notes": ["The spectrum is that of independent particles, without local fields or spin–orbit coupling. The free electrons' damping isn't calculated, but taken as 0.1 eV. The transitions between bands are smeared by 0.1 eV, and their lifetimes, which would smooth peaks and dips, are left out.", "A reflectance is a flat surface's at normal incidence, and the colour is that of its mirror reflection in daylight. They and ε are means over polarisations. The film is free-standing and has that mean ε, and the sunlight is AM1.5G. The sphere is far smaller than the wavelength, and a value for a range is a mean over photon energy.", "The lowest plasmon is taken as the first energy at which ε₁ rises through zero with an ε₂ under 2, or under 5 if that zero is sharp. The strongest peak of energy loss can lie far higher. Over 8 eV ε₁ often grazes zero, so the plasmon can be many eV wide, and another zero could have counted. Its energy hasn't been tested against measurement."], "values": {"unscreened_plasma_energy_of_free_electrons_eV": 4.96, "least_unscreened_plasma_energy_over_polarisations_eV": 3.07, "polarisation_of_plasmon_and_onset": "across c", "lowest_plasmon_eV": 12.82, "interband_onset_eV": null, "reflectance_percent": {"450 nm": 49, "550 nm": 57, "633 nm": 70, "650 nm": 71}, "permittivity_at_633_nm": {"ε1": -14, "ε2": 13}, "interband_ε2": {"0.5 eV": 71, "0.75 eV": 44, "1 eV": 38, "1.25 eV": 25, "1.5 eV": 30, "2 eV": 12, "3 eV": 10, "5 eV": 6.1}, "plasmonic_quality_−ε1/ε2_at_633_nm": 1.0, "colour_CIELAB": {"L*": 81, "a*": 5, "b*": 9, "C*": 10}, "sunlight_absorbed_by_an_opaque_piece_percent": 34, "daylight_through_a_10_nm_film_percent": 35, "width_of_hyperbolic_range_eV": 0.0, "absorption_of_a_small_sphere_in_water_um2_per_um3": {"400 to 700 nm": 21, "700 to 1350 nm": 4.4}, "mean_interband_ε2_from_800_to_2500_nm": 38}, "structure": {"cell": {"a": 4.291, "c": 10.743}, "sites": [["Sr", "2g", 0, 0.5, 0.2477], ["Ir", "1a", 0, 0, 0], ["Zn", "1b", 0.5, 0.5, 0], ["Zn", "2g", 0, 0.5, 0.635], ["Ga", "1c", 0.5, 0.5, 0.5], ["Ga", "1d", 0, 0, 0.5], ["Ga", "2g", 0, 0.5, 0.8767]], "relaxed_in": "r²SCAN", "starting_structure": "a calculated one from the Alexandria database"}, "ground_state": {"method": "r²SCAN", "program": "dft", "energy_above_hull_meV_per_atom": 60, "magnetic_order": "none"}, "notes_on_the_results": {"notes": ["The free electrons' plasma energy is 4.96 eV (5.7 across c and 3.1 along c). The plasmon is given for light polarised across c, where the crystal conducts best. With the transitions between bands, the lowest plasmon lies at 12.82 eV, where that polarisation's ε₁ rises through zero and ε₂, with the free electrons' part, is 0.62.", "For light polarised across c, the ε₂ of the transitions between bands is already over 1 at 0.3 eV, the lowest energy that is looked at, so no onset is given. A clear window, in which it stays under 1 just above the plasmon, is looked for only where the plasmon lies under 5 eV.", "At 633 nm, by axis, ε is −17 + 15i across c and −6.6 + 11i along c. Depending on the polarisation, it reflects 75% across c and 60% along c, a contrast of 16 points by the unrounded values.", "The absorption of a small sphere of it in water has no strong, clear peak between 0.5 and 5 eV, but rises to 94 μm² per μm³ by 5 eV. The sphere's plasmon needs ε₁ near −3.5 and a small ε₂.", "From 2.36 eV to 3.97 eV, ε₁ is negative for one polarisation and positive for another, and that is the widest of several such stretches. But to count as hyperbolic it has to be larger in size than ε₂ in both, and no such range is 0.05 eV wide. Within that stretch it comes nearest at 2.80 eV, where ε is −4.8 + 9.3i across c and 4.0 + 9.4i along c."]}, "run_times": {"this_property": ["r²SCAN single point with independent-particle optics (10 atoms, 294 k-points, 147-point k-mesh for the optics, 139 bands, k·p interpolation between the k-points): 74 s on 4 vCPUs (AMD EPYC)."]}}